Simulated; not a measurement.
{"formula": "BaAg2Cl6", "space_group": "Immm", "property": "electric field gradients and quadrupole couplings", "method": {"name": "r²SCAN+rVV10", "program": "dft", "known_error": "In our tests on 74 crystals, 83 quadrupole couplings of various elements lay typically 10% from the measured ones, and within 25% four times in five, though small ones can be far off."}, "notes": ["The gradients are for atoms at rest. Vzz is the tensor's principal value of largest size. A coupling is the size of eQVzz/h, for the isotope's tabulated quadrupole moment Q (Stone, IAEA, INDC(NDS)-0833, 2021). A site's number counts its element's sites in the structure's order."], "caution": "Some of these results are doubtful; see the notes after them.", "values": {"sites": {"Ag": {"Vzz_1e21_V_per_m2": -5.03, "asymmetry": 0.86}, "Ba": {"Vzz_1e21_V_per_m2": -4.37, "asymmetry": 0.28, "isotope": "137Ba", "quadrupole_coupling_size_MHz": 24.9, "highest_NQR_line_MHz": 12.6}, "Cl1": {"Vzz_1e21_V_per_m2": 16.8, "asymmetry": 0.27, "Vzz_axis": "along c (towards a neighbouring Ag)", "isotope": "35Cl", "quadrupole_coupling_size_MHz": 33.1, "highest_NQR_line_MHz": 16.8}, "Cl2": {"Vzz_1e21_V_per_m2": 18.9, "asymmetry": 0.33, "Vzz_axis": "along c (towards a neighbouring Ag)", "isotope": "35Cl", "quadrupole_coupling_size_MHz": 37.4, "highest_NQR_line_MHz": 19.1}, "Cl3": {"Vzz_1e21_V_per_m2": 16.9, "asymmetry": 0.87, "Vzz_axis": "along a (towards a neighbouring Ag)", "isotope": "35Cl", "quadrupole_coupling_size_MHz": 33.4, "highest_NQR_line_MHz": 18.7}}}, "structure": {"cell": {"a": 5.212, "b": 5.654, "c": 15.888}, "sites": [["Ag", "4i", 0, 0, 0.2536], ["Ba", "2b", 0, 0.5, 0.5], ["Cl", "4i", 0, 0, 0.1032], ["Cl", "4i", 0, 0, 0.4037], ["Cl", "4j", 0.5, 0, 0.2461]], "relaxed_in": "r²SCAN+rVV10", "starting_structure": "a calculated one from the Alexandria database"}, "ground_state": {"method": "r²SCAN+rVV10", "program": "dft", "energy_above_hull_meV_per_atom": 22, "magnetic_order": "none"}, "notes_on_the_results": {"notes": ["By Löwdin's projections, Cl1's p orbital along the axis of Vzz holds 1.66 electrons, and the two across it 1.90 each on average; Cl2's p orbital along the axis of Vzz holds 1.62 electrons, and the two across it 1.91 each on average; Cl3's p orbital along the axis of Vzz holds 1.67 electrons, and the two across it 1.91 each on average. These counts move charge from anions to cations, so they compare only between sites with like neighbours, and to about 0.03 electron. In our tests such counts followed large changes of a gradient, but not always those of about 10%.", "At Ag and Ba, a coarser mesh of k-points may change the gradient by up to a quarter, or by 0.04 × 10²¹ V/m² where it is small.", "Where the asymmetry is near 1, Vzz's sign and axis say little.", "The remaining notes are on the crystal's structure and ground state.", "By the formula's charges, there are holes on its Ag or its anions, which r²SCAN+rVV10 may spread too far. So the real crystal may have moments or a gap, as most other salts with such holes do in our calculations."]}, "run_times": {"this_property": ["r²SCAN+rVV10 single point with electric field gradients, 2 runs (9 atoms): 12 s (1,920 k-points) and 21 s (768 k-points) on 16 vCPUs.", "r²SCAN+rVV10 single point (9 atoms, 392 k-points): 7 s on 16 vCPUs (AMD EPYC).", "Together these used 11 vCPU-minutes."]}}